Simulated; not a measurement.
{"formula": "V", "space_group": "Im-3m", "property": "sound speeds, the Debye temperature, and rough estimates of the thermal conductivity", "method": {"name": "Christoffel's equation for sound, starting from the crystal as relaxed in r²SCAN+D3", "program": "dft", "run_in": "r²SCAN+D3", "by_quantity": ["Debye temperature, longitudinal speed of sound, transverse speed of sound: r²SCAN+D3, from the elastic constants"], "in_general": "The elastic constants, from strained cells in the ground state's own method, give the speeds and the Debye temperature. Cahill's model gives the conductivity of a glass, and Slack's formula a rough one for the crystal, with no scattering calculated and the anharmonicity guessed from Poisson's ratio. In our test on 51 measured crystals, with r²SCAN's elastic constants, Slack's was typically off by a factor of 2.6, either way. The ground state's own program gives the stresses. Our own scripts fit the elastic constants to them, and apply the published formulas."}, "values": {"longitudinal_sound_speed_of_a_polycrystal_in_km/s": 6.09, "shear_sound_speed_of_a_polycrystal_in_km/s": 2.16, "Debye_mean_of_the_sound_speeds_in_km/s": 2.34, "highest_sound_speed_in_any_direction_in_km/s": 6.7, "lowest_sound_speed_in_any_direction_in_km/s": 1.59, "acoustic_impedance_of_a_polycrystal_in_MRayl": 39.7, "Debye_temperature_from_the_elastic_constants_in_K": 297, "least_lattice_thermal_conductivity_at_300_K_by_Cahill's_model_in_W/(m_K)": 0.9, "lattice_thermal_conductivity_at_300_K_by_Slack's_formula_in_W/(m_K)": null}, "structure": {"cell": {"a": 2.962}, "sites": [["V", "2a", 0, 0, 0]], "relaxed_in": "r²SCAN+D3", "starting_structure": "a measured one from the Crystallography Open Database"}, "notes_on_the_results": {"notes": ["Sound, from the elastic constants by the DFT code's r²SCAN+D3: in a polycrystal 6.09 km/s lengthwise and 2.16 in shear, from a bulk modulus of 201 GPa, a shear modulus of 30.3 GPa and a density of 6.51 g/cm³. Its acoustic impedance is 39.7 MRayl.", "The three waves' speeds in km/s are 6.70, 1.59 and 1.59 along a. Over all directions they range from 1.59 to 6.70.", "Debye temperature: 297 K, from a mean speed of 2.34 km/s, which is over the single crystal's directions and weights the slowest waves most.", "Cahill's model gives 0.90 W/(m K) at 300 K for the conductivity that its lattice would have as a glass, which is roughly the least that it could have.", "In r²SCAN+D3 it is a metal, whose electrons carry and scatter heat, so Slack's estimate is left out."]}, "run_times": {"this_calculation": ["r²SCAN+D3 relaxation in a fixed cell for the elastic constants, 2 runs (1 atom, 32×32×32 k-mesh, 1 step): 6 to 10 s each on 16 vCPUs."]}}